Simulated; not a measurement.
{"formula": "LiCaPaF8", "space_group": "I-4", "property": "refractive index and optical absorption", "method": {"name": "r²SCAN by independent particles, moved to HSE06's gap, without excitons, local fields, phonons or spin–orbit coupling", "program": "dft", "known_error": "In our tests on 54 crystals with direct gaps over 1.2 eV, it missed the refractive index measured below the gap by 3% on average, while Abbe numbers were about a quarter too high, and absorption near the edge was often only half the measured."}, "notes": ["If p, d or f levels of Pa form a band edge, spin–orbit coupling mixes them, which can brighten a weak or forbidden transition, though not one that parity forbids. r²SCAN misplaces the f levels of Pa, so the transitions from or to them are unreliable.", "The onsets share the error of HSE06's gap. In our three tests on gaps that end in an empty f level, HSE06 without spin–orbit coupling lay 0 to 1.1 eV above the measured optical gap.", "Coordinates of k are in the reciprocal axes of the conventional cell.", "The remaining notes are on the crystal's structure and ground state.", "Few compounds of Pa have been made, so a missing competing phase is likelier than usual.", "Where empty 5f levels set the gap, that in r²SCAN can be far narrower than a hybrid functional's, and we haven't tested it against measurement.", "With spin–orbit coupling a gap in r²SCAN is usually too narrow, so it needn't be nearer the real one than the gap without."], "caution": "Some of these results are doubtful; see the notes after them.", "structure": {"cell": {"a": 5.262, "c": 10.873}, "sites": [["Li", "2a", 0, 0, 0], ["Ca", "2c", 0, 0.5, 0.25], ["Pa", "2b", 0, 0, 0.5], ["F", "8g", 0.1679, 0.2047, 0.654], ["F", "8g", 0.1733, 0.724, 0.0763]], "relaxed_in": "r²SCAN", "starting_structure": "a calculated one, made by putting other elements into a structure from the Materials Project or the Crystallography Open Database and relaxing it with the learned potential PET-OMat"}, "values": {"refractive_index_at_long_wavelengths": 1.53, "electronic_permittivity": 2.35, "refractive_index_at_589_nm": 1.55, "refractive_index_at_589_nm_by_polarisation": {"across c": 1.54, "along c": 1.57}, "birefringence_at_long_wavelengths": 0.034, "birefringence_at_589_nm": 0.036, "abbe_number": 57, "onset_of_direct_absorption_at_1_per_μm_eV": 6.51, "onset_above_band_gap_eV": 0.01, "onset_of_direct_absorption_at_10_per_μm_eV": 6.74, "direct_absorption_at_589_nm_per_μm": 0, "efficiency_of_an_ideal_solar_cell_0.5_μm_thick_by_direct_absorption_percent": 0.0}, "ground_state": {"method": "r²SCAN", "program": "dft", "energy_above_hull_meV_per_atom": 0, "magnetic_order": "none"}, "notes_on_the_results": {"notes": ["Every transition is moved up by 1.68 eV, which makes the least direct gap 6.50 eV, as in HSE06. That is also its band gap.", "The transition across r²SCAN's least direct gap, at a point near k = (0.11, 0.17, 0), is weak: its Kane energy 2|p|²/m is 0.03 eV, as a mean over polarisations (0.01 across c and 0.07 along c). No transition at that point up to 3.0 eV higher has a mean Kane energy of 1 eV.", "The polarisations' onsets lie close together: their spread, from where one reaches 1 per μm to where all do, is 0.03 eV.", "Up to 14 eV, the mean ε₂, smoothed by 0.1 eV, has peaks of 3.0 at 7.3 eV, 1.1 at 8.6 eV, 0.77 at 10.1 eV and 2.6 at 13.5 eV.", "Spin–orbit coupling, which is left out, narrows the least direct gap by 0.36 eV, and may move the onsets by as much."]}, "run_times": {"this_property": ["HSE06 single point with band energies (11 atoms, 32 k-points, bands at 4 k-points): 36 s on 16 vCPUs (Intel Xeon).", "r²SCAN single point with independent-particle optics (11 atoms, 128 k-points, 92 bands, k·p interpolation between the k-points): 58 s on 4 vCPUs (Intel Xeon).", "r²SCAN single point with independent-particle optics (11 atoms, 128 k-points, 1 k-point for the optics, 39 empty bands): 27 s on 4 vCPUs (Intel Xeon).", "Together these used 15 vCPU-minutes."]}}